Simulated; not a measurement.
{"formula": "Cs3CeAc3Te8", "space_group": "R-3m", "property": "Bader charges", "method": {"name": "r²SCAN+rVV10, with Bader's analysis of the density", "program": "our DFT code", "known_error": "In our tests on over 100 crystals, our DFT code's and VASP's mean charges of an element differed by 0.01 e in the median, and by about 0.3 e at most, in perchlorates, where our DFT code's match a calculation with all the electrons."}, "notes": ["Sites are numbered by element in the order of the structure's list, and are given only where an element's atoms differ by 0.05 e or more.", "A Bader charge is not an oxidation state: in a salt it's usually smaller, and in an alloy it also counts how the atoms share the space.", "Our own script averages the atoms' charges, and gives any maximum of the density on a bond between two like atoms of a non-metal or metalloid to those atoms.", "The values leave out spin–orbit coupling.", "The remaining notes are on the crystal's structure and ground state.", "r²SCAN leaves the 4f electron of trivalent Ce at the Fermi level, which can make an insulator a metal. A partly filled 4f shell has several states in r²SCAN, and a calculation can end in one that is up to 0.1 eV per atom above the lowest.", "Without spin–orbit coupling, a narrow gap in r²SCAN+rVV10 of a compound of Sb, Te, Hg or Tl can be too wide as well as too narrow.", "With spin–orbit coupling a gap in r²SCAN+rVV10 is usually too narrow, so it needn't be nearer the real one than the gap without."], "caution": "The crystal's structure or ground state is in some doubt; see the notes after the results.", "structure": {"cell": {"a": 9.546, "c": 26.988}, "sites": [["Cs", "9d", 0.5, 0, 0.5], ["Ce", "3a", 0, 0, 0], ["Ac", "9e", 0.5, 0, 0], ["Te", "6c", 0, 0, 0.2647], ["Te", "18h", 0.1567, 0.8433, 0.0646]], "relaxed_in": "r²SCAN+rVV10", "starting_structure": "a calculated one from the Alexandria database"}, "values": {"mean_charges_e": {"Cs": 0.78, "Ce": 1.73, "Ac": 1.92, "Te": -1.23}, "charges_of_unlike_sites_e": {"Te1": -1.33, "Te2": -1.19}, "mean_basin_volumes_Å3": {"Cs": 41.3, "Ce": 21.8, "Ac": 27.9, "Te": 54.4}}, "ground_state": {"method": "r²SCAN+rVV10", "program": "our DFT code", "energy_above_hull_meV_per_atom": 73, "magnetic_order": "none"}, "notes_on_the_results": {"notes": ["The basins leave out 6% of the cell, where the density is under 0.001 electrons per bohr³.", "The remaining notes are on the crystal's structure and ground state.", "Its Ce comes out tetravalent, with no moment, which is doubtful in a compound without N, O, F or Cl: in our tests Ce was trivalent in all 30 such compounds that had a gap and a measured structure, though most of their formulas ask for that. So the real crystal, if it exists, may have moments on Ce, and then a narrower gap or none, whatever the method's usual error."]}, "run_times": {"this_property": ["Our DFT code, r²SCAN+rVV10 single point with Bader charges (15 atoms, 4×4×4 k-mesh): 4.9 min on 4 vCPUs (Intel Xeon)."]}}